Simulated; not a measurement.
{"formula": "Ba3SnP3", "space_group": "P2_1/c", "property": "electric field gradients and quadrupole couplings", "method": {"name": "r²SCAN+rVV10", "program": "dft", "known_error": "In our tests on 74 crystals, 83 quadrupole couplings of various elements lay typically 10% from the measured ones, and within 25% four times in five, though small ones can be far off."}, "notes": ["The gradients are for atoms at rest. Vzz is the tensor's principal value of largest size. A coupling is the size of eQVzz/h, for the isotope's tabulated quadrupole moment Q (Stone, IAEA, INDC(NDS)-0833, 2021). A site's number counts its element's sites in the structure's order.", "Spin–orbit coupling is left out, which can move the gradients at and beside Sn. In our tests it moved some heavy elements' by next to nothing, and Bi's in Bi₂Se₃ by over half."], "caution": "The crystal's structure or ground state is in some doubt; see the notes after the results.", "structure": {"cell": {"a": 8.819, "b": 12.697, "c": 8.625, "beta": 114.23}, "sites": [["Ba", "4e", 0.0001, 0.1648, 0.0088], ["Ba", "4e", 0.2321, 0.5696, 0.2016], ["Ba", "4e", 0.4396, 0.2053, 0.821], ["Sn", "4e", 0.3354, 0.5062, 0.8616], ["P", "4e", 0.1664, 0.1322, 0.433], ["P", "4e", 0.2574, 0.6972, 0.8749], ["P", "4e", 0.3407, 0.0314, 0.0806]], "relaxed_in": "r²SCAN+rVV10", "starting_structure": "a calculated one from the Materials Project"}, "values": {"sites": {"Ba1": {"Vzz_1e21_V_per_m2": 10.7, "asymmetry": 0.78, "Vzz_axis": "at 23° to its shortest bond (to P)", "isotope": "137Ba", "quadrupole_coupling_size_MHz": 60.8, "highest_NQR_line_MHz": 33.4}, "Ba2": {"Vzz_1e21_V_per_m2": -5.25, "asymmetry": 0.4, "Vzz_axis": "at 39° to its shortest bond (to P)", "isotope": "137Ba", "quadrupole_coupling_size_MHz": 30.0, "highest_NQR_line_MHz": 15.4}, "Ba3": {"Vzz_1e21_V_per_m2": -9.49, "asymmetry": 0.64, "Vzz_axis": "towards a neighbouring P", "isotope": "137Ba", "quadrupole_coupling_size_MHz": 54.2, "highest_NQR_line_MHz": 28.8}, "Sn": {"Vzz_1e21_V_per_m2": -4.45, "asymmetry": 0.33}, "P1": {"Vzz_1e21_V_per_m2": 7.22, "asymmetry": 0.18}, "P2": {"Vzz_1e21_V_per_m2": 7.72, "asymmetry": 0.49}, "P3": {"Vzz_1e21_V_per_m2": 7.33, "asymmetry": 0.38}}}, "ground_state": {"method": "r²SCAN+rVV10", "program": "dft", "energy_above_hull_meV_per_atom": 0, "magnetic_order": "none"}, "notes_on_the_results": {"notes": ["The remaining notes are on the crystal's structure and ground state.", "At its size, the gap in r²SCAN+rVV10 is typically 20 to 40% too narrow, by our tests, and can be under half the real one."]}, "run_times": {"this_property": ["r²SCAN+rVV10 single point with electric field gradients (28 atoms, 48 k-points): 21 s on 16 vCPUs (AMD EPYC)."]}}